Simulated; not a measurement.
{"formula": "Zn4AsPI2", "space_group": "I-4", "property": "relaxed structure and formation energy", "method": {"name": "r²SCAN+rVV10", "program": "dft"}, "notes": ["A learned potential took the relaxation's first steps, and DFT finished it. No distortion of lower symmetry was looked for, except any that an order of spins or orbitals brings, so the crystal may be unstable against one.", "The values with spin–orbit coupling rest on a further run, with no atom moved. All the others leave it out.", "The hull is built from a list of measured and predicted phases of these elements, in the same method. Most of those were relaxed by a learned potential and then loosely by DFT, which in a few left the potential's cell as it was.", "A label such as I1 counts that element's sites, in the structure's order.", "Our list of phases has no other structure of this formula, so none was compared.", "The gap in r²SCAN+rVV10 is typically 20 to 30% too narrow, by our tests.", "With spin–orbit coupling a gap in r²SCAN+rVV10 is usually too narrow, so it needn't be nearer the real one than the gap without."], "values": {"formation_energy_eV_per_atom": -0.403, "energy_above_hull_meV_per_atom": 2, "cohesive_energy_eV_per_atom": 2.43, "band_gap_eV": 2.1, "gap_is_direct": true, "least_direct_gap_eV": 2.1, "density_g_per_cm3": 4.96, "volume_Å3_per_atom": 25.99, "magnetic_order": "none", "formation_energy_with_spin_orbit_eV_per_atom": -0.396, "band_gap_with_spin_orbit_eV": 1.94, "least_direct_gap_with_spin_orbit_eV": 1.94, "dimensions_of_bonding": 3, "is_polar": false, "nearest_neighbours_Å": {"Zn–P": 2.28, "Zn–As": 2.36, "Zn–I": 2.86}, "neighbours": {"Zn": "1 P at 2.28 Å, 1 As at 2.36 Å (P–Zn–As 128°) and 2 I at 2.86 and 2.88 Å [ZnPAsI₂ tetrahedron, angles 94 to 128°]", "As": "4 Zn at 2.36 Å", "P": "4 Zn at 2.28 Å", "I1": "4 Zn at 2.86 Å", "I2": "4 Zn at 2.88 Å"}, "shortest_distances_of_other_pairs_Å": {"Zn–Zn": 3.53}, "lowest_mixture_of_other_formulas": [{"formula": "Zn2PI", "space_group": "I-42d", "share_of_atoms": 0.5, "formation_energy_eV_per_atom": -0.426, "structure_is_from": "OQMD"}, {"formula": "Zn3AsI3", "space_group": "Pm", "share_of_atoms": 0.292, "formation_energy_eV_per_atom": -0.516, "structure_is_by_analogy": true}, {"formula": "Zn3As2", "space_group": "I4_1/acd", "share_of_atoms": 0.208, "formation_energy_eV_per_atom": -0.199, "structure_is_from": "the Materials Project"}], "energy_above_that_mixture_meV_per_atom": 2}, "structure": {"cell": {"a": 5.949, "c": 11.752}, "sites": [["Zn", "8g", 0.1697, 0.2564, 0.1272], ["As", "2a", 0, 0, 0], ["P", "2c", 0, 0.5, 0.25], ["I", "2b", 0, 0, 0.5], ["I", "2d", 0, 0.5, 0.75]], "relaxed_in": "r²SCAN+rVV10", "before_relaxation": {"source": "a calculated one from the Open Quantum Materials Database", "space_group": "I-4", "cell": {"a": 6.125, "c": 11.624}, "sites": [["Zn", "8g", 0.1733, 0.2569, 0.1275], ["As", "2a", 0, 0, 0], ["P", "2c", 0, 0.5, 0.25], ["I", "2b", 0, 0, 0.5], ["I", "2d", 0, 0.5, 0.75]]}}, "notes_on_the_results": {"notes": ["Through its 1 As, 1 P and 2 I, Zn shares corners with 12 Zn (Zn–P/As/I–Zn 101 to 120°).", "The formation energy is relative to hcp Zn, grey As, black P (measured enthalpies usually start from red P or else from white P, which lies higher) and solid I₂.", "No moments survive from a start with parallel spins.", "The band gap is direct, at Γ."], "on_the_method": {"known_error": "On compounds with a large volume per atom in our tests, it missed measured formation enthalpies by 0.06 eV per atom and volumes by 1.7% on average. Its competing phases and elements may have used any of our builds. Put on one zero, their energies agreed within 0.13 meV per atom in nine of ten, but about one magnetic run in fifty ended in another state."}}, "run_times": {"relaxation_and_ground_state": ["The learned potential PET-MAD, first guess at the structure, which DFT may not use (8 atoms): 14 s on 4 vCPUs (AMD EPYC).", "r²SCAN+rVV10 single point, 3 runs (8 atoms): from 5 s (32 k-points) to 17 s (4×4×4 k-mesh, spin-polarised) on 4 vCPUs (Intel Xeon), summing to 37 s.", "r²SCAN+rVV10 relaxation (8 atoms, 4×4×4 k-mesh, 4 steps): 17 s on 4 vCPUs (Intel Xeon).", "r²SCAN+rVV10 single point with band energies, 2 runs (8 atoms, 4×4×4 k-mesh): 19 s (bands at 28 k-points) and 24 s (bands at 62 k-points) on 4 vCPUs (Intel Xeon).", "r²SCAN+rVV10+SOC single point with band energies, 2 runs (8 atoms, 32 k-points): 9 s (bands at 8 k-points) and 19 s (with a search for the band edges over many further k-points) on 16 vCPUs (Intel Xeon).", "Together these used 15 vCPU-minutes."]}}